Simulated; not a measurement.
{"formula": "K2Zr3Cl9", "space_group": "C2/m", "property": "magnetic ground state among collinear orders", "method": {"name": "r²SCAN+rVV10", "program": "dft", "known_error": "On insulators without a U in our tests, it told rightly whether a magnet has a net moment or is an antiferromagnet in 124 of 135, missed measured ordered moments by 0.4 μB on average, and gave an order to 9 of 22 that really have none. Its competing phases and elements may have used any of our builds. Put on one zero, their energies agreed within 0.13 meV per atom in nine of ten, but about one magnetic run in fifty ended in another state."}, "notes": ["The moments are spins alone, and a site's is that within a sphere whose radius is about 0.4 of its atom's shortest bond.", "A label such as Zr1 counts that element's sites, in the structure's order.", "Without a U, the gap in r²SCAN+rVV10 of a compound with moments on an open d shell can be several times too narrow."], "caution": "Some of these results are doubtful; see the notes after them.", "values": {"magnetic_order": "ferromagnetic", "kind_of_order_is_decided_in_this_method": false, "net_moment_μB_per_formula_unit": 2.0, "magnetisation_T": 0.063, "site_moments_μB": {"Zr1": [0.39, 0.18], "Zr2": [0.39, 0.19]}, "list_of_orders_from_another_structure_or_filling": [{"order": "parallel spins with another filling of the orbitals", "energy_meV_per_magnetic_atom": -33}, {"order": "spins opposed in none of the Zr2–Zr2 pairs at 3.20 Å, none of the Zr1–Zr1 pairs at 6.02 Å, all of the Zr2–Zr2 pairs at 6.63 Å and none at 7.41 Å", "energy_meV_per_magnetic_atom": 0.0}, {"order": "parallel spins", "energy_meV_per_magnetic_atom": 0}, {"order": "spins opposed in all of the Zr2–Zr2 pairs at 3.20 Å, all at 6.63 Å and all at 7.41 Å (0.4 μB on only 2/3 of the Zr)", "energy_meV_per_magnetic_atom": 24}]}, "structure": {"cell": {"a": 10.259, "b": 16.811, "c": 9.508, "beta": 115.14}, "sites": [["K", "8j", 0.1026, 0.1632, 0.3157], ["Zr", "4i", 0.3696, 0, 0.151], ["Zr", "8j", 0.1507, 0.402, 0.1534], ["Cl", "4g", 0, 0.2841, 0], ["Cl", "4i", 0.166, 0, 0.6626], ["Cl", "4i", 0.2236, 0, 0.3113], ["Cl", "8j", 0.0274, 0.3934, 0.3341], ["Cl", "8j", 0.1914, 0.1086, 0.9943], ["Cl", "8j", 0.1813, 0.207, 0.6669]], "relaxed_in": "r²SCAN+rVV10", "starting_structure": "a calculated one from the Alexandria database"}, "ground_state": {"method": "r²SCAN+rVV10", "program": "dft", "energy_above_hull_meV_per_atom": 41}, "notes_on_the_results": {"notes": ["By their coarse meshes of k-points, the list's energies can be several meV off.", "The runs in the list of orders had another structure, spin state or filling of the orbitals than the ground state, so their energies don't measure the coupling of its spins.", "The magnetic order is undecided, since no other order was obtained on this structure. The values are for the one that reached it.", "This is the lowest state found from 30 collinear starts. The list's distances and energies, per magnetic atom, are from rougher runs with fewer k-points, on the structure to which parallel spins first relaxed. The lowest of them is this state. The list leaves out further states, from +0.2 up. The atoms that count as magnetic here are half of the Zr.", "Parallel spins gain 52 meV per magnetic atom by a distortion that changes the crystal's symmetry, to which an opposed start led. No other order was obtained there, so none is compared with it.", "A distortion to a lower symmetry shifts atoms by up to 0.04 Å, which is averaged out in the structure that is given. Before that averaging, half of Zr1 has 5 Cl (2 at 2.54, 1 at 2.57 and 2 at 2.58 Å) and half has 5 Cl (1 at 2.53, 2 at 2.54 and 2 at 2.55 Å); half of Zr2 has 5 Cl at 2.53 to 2.61 Å and half has 5 Cl (1 at 2.54, 3 at 2.55 and 1 at 2.58 Å)."]}}